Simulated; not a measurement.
{"formula": "Tl3Er2YSe6", "space_group": "C2/m", "property": "effective masses", "method": {"name": "r²SCAN+rVV10 without spin–orbit coupling or phonons, as the bare bands' conductivity masses, averaged over each edge's carriers at 300 K", "program": "Our DFT code and BoltzTraP2 26.3.1", "known_error": "We have no test with 4f electrons in the core, and in our tests against HSE06 with spin–orbit coupling, r²SCAN's mean masses were 8% off for the electrons of 12 semiconductors and 13% off for the holes of nine, which were mostly too light."}, "notes": ["A carrier's mass is the harmonic mean over directions.", "The distance to the next band is the least at one k-point, among the states within 0.1 eV of the edge.", "Spin–orbit coupling on its heavy atoms can change the masses markedly.", "Real 4f levels, which are left out, can lie within the gap, and then take the place of a band edge.", "Coordinates of k are in the reciprocal axes of the conventional cell.", "The remaining notes are on the crystal's structure and ground state.", "Er is calculated as trivalent, with its 4f electrons held in the core, so their moment and levels are left out. Its PAW file is pslibrary's, regenerated with an added f projector that was set by agreement with VASP.", "The gap in r²SCAN+rVV10 is typically 20 to 30% too narrow, by our tests.", "With spin–orbit coupling a gap in r²SCAN+rVV10 is usually too narrow, so it needn't be nearer the real one than the gap without.", "The ground state's values with spin–orbit coupling are our DFT code's without it, plus the changes that VASP finds in r²SCAN, since our DFT code can't add it with our PAW files that hold 4f electrons in the core."], "caution": "The crystal's structure or ground state is in some doubt; see the notes after the results.", "structure": {"cell": {"a": 7.115, "b": 12.325, "c": 8.054, "beta": 107.13}, "sites": [["Tl", "2a", 0, 0, 0], ["Tl", "4g", 0, 0.3342, 0], ["Er", "4h", 0, 0.1668, 0.5], ["Y", "2d", 0, 0.5, 0.5], ["Se", "4i", 0.2318, 0, 0.704], ["Se", "8j", 0.2365, 0.3318, 0.7048]], "relaxed_in": "r²SCAN+rVV10", "starting_structure": "a calculated one from the Alexandria database"}, "values": {"electron_mass_mₑ": 0.81, "electron_masses_by_direction_mₑ": {"along a": 0.76, "along b": 0.77, "normal to the ab plane": 0.93}, "electron_density_of_states_mass_mₑ": 2.5, "effective_density_of_conduction_states_at_300_K_per_cm3": 1e+20, "conduction_bottom_at": "near k = (0.11, 1, −0.04)", "distance_to_the_next_conduction_band_eV": 0.02, "hole_mass_mₑ": 0.28, "hole_masses_by_direction_mₑ": {"normal to the ab plane": 0.16, "along b": 0.46, "along a": 0.46}, "hole_density_of_states_mass_mₑ": 0.31, "effective_density_of_valence_states_at_300_K_per_cm3": 4.3e+18, "valence_top_at": "zone-boundary point k = (0, 0, 0.5)", "distance_to_the_next_valence_band_eV": 1.01}, "ground_state": {"method": "r²SCAN+rVV10", "program": "our DFT code", "energy_above_hull_meV_per_atom": 0, "magnetic_order_without_4f_moments": "none"}, "notes_on_the_results": {"notes": ["The remaining notes are on the crystal's structure and ground state.", "The ground state's band edges weren't searched for again with spin–orbit coupling, so its gap with that may be too wide."]}, "run_times": {"this_property": ["Our DFT code, r²SCAN+rVV10 single point with band energies, 6 runs (12 atoms, 30 k-points): from 15 s (bands at 55 k-points) to 40 s (bands at 277 k-points) on 16 vCPUs (Intel Xeon), summing to 2.8 min.", "Our DFT code, r²SCAN+rVV10 single point with band energies (12 atoms, 30 k-points, bands at 1 k-point): 15 s on 4 vCPUs (Intel Xeon).", "BoltzTraP2, band interpolation and Boltzmann transport (12 atoms, 5 bands, 677 irreducible k-points): 37 s on 4 vCPUs (AMD EPYC).", "Together these used 48 vCPU-minutes."]}}